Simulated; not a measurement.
{"formula": "YbIrSn", "space_group": "P-62m", "property": "orbital make-up of the electronic states", "method": {"name": "r²SCAN, with Löwdin's projections of the states", "program": "our DFT code", "known_error": "In our tests on 61 crystals, our DFT code and VASP agreed within 0.05 eV on a centre and 1 point on a share nine times in ten, but another choice of orbitals often changes a share by 10 to 60% of itself, and typically moves a centre by 0.1 eV, or by 0.3 for an early metal's d and 0.7 for a metal's p."}, "notes": ["Our DFT code projects the states on free atoms' orbitals, made orthogonal by Löwdin's method, and our own script averages over energy, so counts and shares are approximate.", "A shell's centre is the mean energy of the middle 80% of its filled states, over all its element's atoms, and its marks are the means around their 10% and 90% points. Its count includes its share of the bonds, so a formally empty shell has one too.", "Energies are from the Fermi level, and states are counted down to −12 eV, or −17 for Yb 5d, Sn 5s and Sn 5p. A shell may have gaps between its marks, so its centre is a mean and needn't be a level. Weight in a distant band can pull a mark far out, and the centre too.", "Densities of states are of both spins, and are converged to about 5%, except beside narrow peaks and in dips. Those at the Fermi level are averaged over about 0.1 eV, so beside a steep edge they take in its tail.", "The rest of the states lies in shells that aren't named, such as most elements' outer s, or in no orbital, as between the atoms. Most metals' empty p shells aren't projected on, so their neighbours' counts and shares take in part of that weight.", "The d shell of Yb is wide enough to take in part of the neighbours' states, so its weight in the filled states and at the Fermi level can be too high.", "These states are calculated without spin–orbit coupling, which would split Ir 5d, Sn 5p and Yb 4f.", "The remaining notes are on the crystal's structure and ground state.", "A real form can lie above another if it is made at high pressure or temperature. DFT can also misrank two forms, as r²SCAN puts rutile above anatase, and hcp Co above bcc.", "r²SCAN binds trivalent Yb too weakly, by about 0.6 eV for each Yb atom beyond its usual error, and divalent YbCl₂ by 0.4, in our tests against measurement. It also puts Yb's filled 4f levels too high, which narrows the gap of a compound of divalent Yb or closes it."], "caution": "The crystal's structure or ground state is in some doubt; see the notes after the results.", "structure": {"cell": {"a": 7.309, "c": 4.052}, "sites": [["Yb", "3f", 0.4082, 0, 0], ["Ir", "1a", 0, 0, 0], ["Ir", "2d", "1/3", "2/3", 0.5], ["Sn", "3g", 0.7418, 0, 0.5]], "relaxed_in": "r²SCAN", "starting_structure": "a calculated one from the Materials Project"}, "values": {"filled_shells": {"Yb 5d": {"electrons_per_atom": 2.0, "centre_eV": -3.44, "lower_mark_eV": -8.2, "upper_mark_eV": -0.6}, "Yb 4f": {"electrons_per_atom": 13.6, "centre_eV": -0.34, "lower_mark_eV": -0.5, "upper_mark_eV": -0.2}, "Ir 5d": {"electrons_per_atom": 8.2, "centre_eV": -2.43, "lower_mark_eV": -4.0, "upper_mark_eV": -1.1}, "Sn 5s": {"electrons_per_atom": 1.2, "centre_eV": -7.93, "lower_mark_eV": -9.8, "upper_mark_eV": -3.1}, "Sn 5p": {"electrons_per_atom": 2.5, "centre_eV": -3.32, "lower_mark_eV": -5.8, "upper_mark_eV": -0.6}}, "states_at_the_fermi_level_per_eV_per_atom": 0.93, "mean_states_per_eV_per_atom_in_ranges_from_the_fermi_level": {"−1.5 to 0 eV": 3.51, "−0.3 to 0 eV": 5.4, "0 to 0.3 eV": 0.67, "0 to 1.5 eV": 0.5}, "shares_at_the_fermi_level_percent": {"Yb 4f": 53, "Ir 5d": 17, "Sn 5p": 16, "Yb 5d": 10, "Sn 5s": 1, "the rest": 4}, "states_at_the_fermi_level_per_eV_per_atom_of_its_element": {"Yb 5d": 0.27, "Yb 4f": 1.48, "Ir 5d": 0.47, "Sn 5s": 0.031, "Sn 5p": 0.44}}, "ground_state": {"method": "r²SCAN", "program": "our DFT code", "energy_above_hull_meV_per_atom": 7, "magnetic_order": "none"}, "notes_on_the_results": {"notes": ["Within 1.5 eV of the Fermi level the density of states, per eV and atom and averaged over about 0.1 eV, is highest (16.56) at −0.35 eV. It stays above half of that from −0.47 to −0.23 eV. Within 1.5 eV of the Fermi level it is lowest (0.30) at +1.20 eV.", "The remaining notes are on the crystal's structure and ground state.", "The crystal lies 7 meV per atom above another structure of this formula, one built by analogy with a form of YIrSn, in space group Pnma.", "Spin–orbit coupling takes the ground state's density of states at the Fermi level from 0.93 to 1.97 per eV per atom. So large a change may come from a sharp peak, and is then unreliable."]}, "run_times": {"this_property": ["Our DFT code, r²SCAN single point with density of states (9 atoms, 324 k-points, 1,936-point k-mesh for the density of states): 37 s on 16 vCPUs (AMD EPYC)."]}}